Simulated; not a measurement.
{"formula": "TiNi14Sn", "space_group": "P4/mmm", "property": "Mössbauer parameters", "of": {"nucleus": "119Sn"}, "method": {"name": "r²SCAN", "program": "dft", "known_error": "In our tests its isomer shifts missed 27 measured ones by 0.12 mm/s on average, and its splittings were typically a quarter off, and too large for tin(II)."}, "notes": ["The parameters are for atoms at rest. Velocities are for the γ ray of 23.87 keV. The splitting has the sign of eQVzz, for the excited level's tabulated quadrupole moment Q of −132 mb (Stone, IAEA, INDC(NDS)-0833, 2021).", "The hyperfine field rests on the calculated magnetic order, leaves out its orbital and dipolar parts, and isn't given as a value. At Sb in Pd₂MnSb it was 15% too large (Phys. Rev. C 13, OSTI 7362589).", "The isomer shift is against CaSnO₃ or SnO₂, from the density at the nucleus by a straight line that is fitted to the measured shifts of 27 sites. How well it ranks similar crystals hasn't been tested.", "Spin–orbit coupling is left out, which can move the gradients at and beside Sn. In our tests it moved some heavy elements' by next to nothing, and Bi's in Bi₂Se₃ by over half.", "The gradients are those of the magnetic state, whose order, uneven filling of the orbitals or slight distortion can give a site a gradient or an asymmetry that the structure's symmetry forbids.", "The remaining notes are on the crystal's structure and ground state.", "r²SCAN can give a metal moments that are too large, or that the real one lacks, and can choose the wrong order."], "caution": "The crystal's structure or ground state is in some doubt; see the notes after the results.", "values": {"sites": {"Sn": {"isomer_shift_mm_per_s": 1.23, "quadrupole_splitting_mm_per_s": -0.21, "Vzz_1e21_V_per_m2": 2.51, "asymmetry": 0, "Vzz_axis": "along c", "contact_hyperfine_field_T": null}}}, "structure": {"cell": {"a": 5.043, "c": 7.1}, "sites": [["Ti", "1a", 0, 0, 0], ["Ni", "1b", 0, 0, 0.5], ["Ni", "1d", 0.5, 0.5, 0.5], ["Ni", "2e", 0, 0.5, 0.5], ["Ni", "2f", 0, 0.5, 0], ["Ni", "8r", 0.2461, 0.2461, 0.2625], ["Sn", "1c", 0.5, 0.5, 0]], "relaxed_in": "r²SCAN", "starting_structure": "a calculated one from the Alexandria database"}, "ground_state": {"method": "r²SCAN", "program": "dft", "energy_above_hull_meV_per_atom": 55, "magnetic_order": "ferromagnetic", "kind_of_order_is_decided_in_this_method": false}, "notes_on_the_results": {"notes": ["At Sn the calculation gives a contact hyperfine field of +5.8 T, counted as positive along the crystal's net spin moment.", "By Löwdin's projections, Sn's valence shell holds 1.40 s and 3.25 p electrons, of which the p orbital along the axis of Vzz holds 1.08 electrons, and the two across it 1.09 each on average. These counts move charge from anions to cations, so they compare only between sites with like neighbours, and to about 0.03 electron. In our tests an imbalance of under 0.2 electron followed the gradient poorly. In a few test crystals an s electron was worth about +3.6 mm/s of shift, and a p electron −0.4.", "The remaining notes are on the crystal's structure and ground state.", "The magnetic order is undecided, since the lowest states are too close to rank with confidence."]}, "run_times": {"this_property": ["r²SCAN single point with electric field gradients, 2 runs (16 atoms, spin-polarised): 65 s (490 k-points) and 98 s (972 k-points) on 16 vCPUs (Intel Xeon).", "r²SCAN single point (16 atoms, 1,176 k-points, spin-polarised): 2.9 min on 16 vCPUs (Intel Xeon).", "Together these used 90 vCPU-minutes."]}}